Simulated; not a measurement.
{"formula": "Co6Ga5Ge", "space_group": "Cmmm", "property": "plasma frequency and Fermi velocity", "method": {"name": "r²SCAN", "program": "The DFT code and BoltzTraP2 26.3.1", "known_error": "In our tests on 28 metals, its plasma frequencies missed the measured ones by 13% in the median and were mostly too high, most of all in the magnets Fe and FeSn, at 1.7 and 2.6 times the measured."}, "notes": ["BoltzTraP2 interpolated the bands from 4313 irreducible k-points. The sums over the Fermi surface are at 300 K, without spin–orbit coupling, averaged over magnetic domains. The plasma frequency is Drude's, unscreened. All electrons are taken to have one mean free path λ, which isn't calculated. Correlations that make electrons heavier are left out.", "These are the figures of the magnetic order that is given, and can change much with that order.", "The remaining notes are on the crystal's structure and ground state.", "r²SCAN puts the magnetic metals Cr, Fe and Co too low in energy beside many of their compounds, so one that has been made can seem unstable, most of all where that element is among its competing phases.", "r²SCAN can give a metal moments that are too large, or that the real one lacks, and can choose the wrong order."], "caution": "The crystal's structure or ground state is in some doubt; see the notes after the results.", "values": {"plasma_frequency_eV": 4.24, "rms_fermi_velocity_1e5_m_per_s": 5.66, "resistivity_times_mean_free_path_1e-16_ohm_m2": 16.5, "lowest_plasma_frequency_eV": 3.87, "highest_plasma_frequency_eV": 4.84, "resistivity_times_mean_free_path_along_best_axis_1e-16_ohm_m2": 12.5, "resistivity_times_mean_free_path_along_worst_axis_1e-16_ohm_m2": 19.7}, "structure": {"cell": {"a": 4.02, "b": 12.071, "c": 5.783}, "sites": [["Co", "4k", 0, 0, 0.2574], ["Co", "8n", 0, 0.3363, 0.2515], ["Ga", "2b", 0.5, 0, 0], ["Ga", "4i", 0, 0.1667, 0], ["Ga", "4j", 0, 0.1702, 0.5], ["Ge", "2c", 0.5, 0, 0.5]], "relaxed_in": "r²SCAN", "starting_structure": "a calculated one from the Alexandria database"}, "ground_state": {"method": "r²SCAN", "program": "dft", "energy_above_hull_meV_per_atom": 24, "magnetic_order": "antiferromagnetic"}, "notes_on_the_results": {"notes": ["The plasma frequency is 4.84 eV along c, 3.94 along b and 3.87 along a, with a root mean square of 4.24.", "The resistivity times λ is 12.5 × 10⁻¹⁶ Ω m² along c, 19.5 along b and 19.7 along a, with a harmonic mean of 16.5.", "The remaining notes are on the crystal's structure and ground state.", "In its magnetic order, a distortion strains the crystal by up to 1.7%, which is averaged out in the structure that is given."]}, "run_times": {"this_property": ["r²SCAN single point with band energies, 5 runs (24 atoms, 288 k-points, spin-polarised): from 5 s (bands at 84 k-points) to 7 s (bands at 300 k-points) on one H100 GPU, summing to 32 s.", "r²SCAN single point with band energies, 21 runs (24 atoms, 288 k-points, spin-polarised): from 85 s (bands at 275 k-points) to 8.6 min (bands at 331 k-points) on 16 vCPUs, summing to 59 min.", "BoltzTraP2, band interpolation and Boltzmann transport, 4 runs (24 atoms, 18 bands): from 5 s (84 irreducible k-points) to 15 s (1,504 irreducible k-points) on 4 vCPUs (AMD EPYC), summing to 35 s.", "BoltzTraP2, band interpolation and Boltzmann transport (24 atoms, 18 bands, 4,313 irreducible k-points): 49 s on 32 vCPUs (Intel Xeon).", "Together these used 16 vCPU-hours and 32 s of an H100."]}}